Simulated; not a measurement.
{"formula": "P3N5", "space_group": "C2/c", "property": "Raman spectrum", "method": {"name": "harmonic modes at Γ, from force constants, Born charges and Raman tensors by perturbation theory in r²SCAN, with Placzek's formula for a powder's areas at 532 nm and 300 K, off resonance", "program": "The DFT code, with our own scripts for the modes, their symmetries and their areas", "known_error": "In our tests on 40 insulators, half of 110 measured Raman lines were met within 1.4%, and nine in ten within 7%; the line of largest area was the one that is measured strongest in 8 of 10 crystals (whose spectra we took from memory), and no efficiency was set against a measured one."}, "notes": ["Strongest means of largest area. Widths aren't calculated, and a narrow line may stand taller.", "Only a few kinds of bond are examined in naming a mode's motion, so it may also stretch others.", "The remaining notes are on the crystal's structure and ground state.", "A measured crystal that otherwise matches it is reported with a distortion to a lower symmetry, which the calculated one lacks.", "The gap in r²SCAN is typically 20 to 30% too narrow, by our tests."], "caution": "Some of these results are doubtful; see the notes after them.", "values": {"lines_allowed_by_symmetry": 21, "strongest_line_cm-1": 189, "strongest_line_percent_of_area": 20, "strongest_line_efficiency_1e-9_per_cm_per_sr": 63, "total_efficiency_1e-9_per_cm_per_sr": 320, "lines": [{"frequency_cm-1": 167, "symmetry": "Bg", "area_percent_of_strongest": 13, "kinetic_energy_and_motion": "N 74%, P 26%"}, {"frequency_cm-1": 189, "symmetry": "Ag", "area_percent_of_strongest": 100, "kinetic_energy_and_motion": "N 74%, P 26%"}, {"frequency_cm-1": 289, "symmetry": "Bg", "area_percent_of_strongest": 8, "kinetic_energy_and_motion": "N 76%, P 24%"}, {"frequency_cm-1": 356, "symmetry": "Ag", "area_percent_of_strongest": 81, "kinetic_energy_and_motion": "P 71%, N 29%"}, {"frequency_cm-1": 358, "symmetry": "Bg", "area_percent_of_strongest": 5, "kinetic_energy_and_motion": "N 72%, P 28%"}, {"frequency_cm-1": 419, "symmetry": "Ag", "area_percent_of_strongest": 70, "kinetic_energy_and_motion": "N 88%"}, {"frequency_cm-1": 422, "symmetry": "Bg", "area_percent_of_strongest": 12, "kinetic_energy_and_motion": "N 51%, P 49%"}, {"frequency_cm-1": 443, "symmetry": "Bg", "area_percent_of_strongest": 9, "kinetic_energy_and_motion": "P 88%"}, {"frequency_cm-1": 446, "symmetry": "Ag", "area_percent_of_strongest": 14, "kinetic_energy_and_motion": "P 66%, N 34%"}, {"frequency_cm-1": 505, "symmetry": "Ag", "area_percent_of_strongest": 54, "kinetic_energy_and_motion": "N 77%, P 23%"}, {"frequency_cm-1": 582, "symmetry": "Bg", "area_percent_of_strongest": "<1", "kinetic_energy_and_motion": "P 67%, N 33%"}, {"frequency_cm-1": 776, "symmetry": "Ag", "area_percent_of_strongest": 8, "kinetic_energy_and_motion": "P 58%, N 42%; stretches P–N"}, {"frequency_cm-1": 796, "symmetry": "Ag", "area_percent_of_strongest": 40, "kinetic_energy_and_motion": "P 56%, N 44%"}, {"frequency_cm-1": 801, "symmetry": "Bg", "area_percent_of_strongest": 5, "kinetic_energy_and_motion": "N 61%, P 39%; stretches P–N"}, {"frequency_cm-1": 829, "symmetry": "Bg", "area_percent_of_strongest": 9, "kinetic_energy_and_motion": "P 82%, N 18%"}, {"frequency_cm-1": 842, "symmetry": "Ag", "area_percent_of_strongest": 12, "kinetic_energy_and_motion": "P 71%, N 29%"}, {"frequency_cm-1": 915, "symmetry": "Bg", "area_percent_of_strongest": 24, "kinetic_energy_and_motion": "P 69%, N 31%"}, {"frequency_cm-1": 1156, "symmetry": "Ag", "area_percent_of_strongest": 28, "kinetic_energy_and_motion": "N 94%; stretches P–N"}, {"frequency_cm-1": 1170, "symmetry": "Bg", "area_percent_of_strongest": 9, "kinetic_energy_and_motion": "N 92%; stretches P–N"}, {"frequency_cm-1": 1340, "symmetry": "Ag", "area_percent_of_strongest": 6, "kinetic_energy_and_motion": "N 89%; stretches P–N"}, {"frequency_cm-1": 1401, "symmetry": "Bg", "area_percent_of_strongest": 2, "kinetic_energy_and_motion": "N 80%, P 20%; stretches P–N"}], "optical_modes_by_where_symmetry_allows_them": {"Raman": "10Ag + 11Bg", "infrared": "12Au + 12Bu"}, "mean_electronic_permittivity": 3.78}, "structure": {"cell": {"a": 8.132, "b": 5.862, "c": 9.183, "beta": 115.73}, "sites": [["P", "4e", 0, 0.4825, 0.25], ["P", "8f", 0.134, 0.2041, 0.0551], ["N", "4a", 0, 0, 0], ["N", "8f", 0.1315, 0.3612, 0.1914], ["N", "8f", 0.1448, 0.3554, 0.9001]], "relaxed_in": "r²SCAN", "starting_structure": "a measured one from the Crystallography Open Database"}, "ground_state": {"method": "r²SCAN", "program": "dft", "energy_above_hull_meV_per_atom": 0, "magnetic_order": "none"}, "notes_on_the_results": {"notes": ["The line at 356 cm⁻¹ is 81% as strong as the strongest, so a small error could make them change places.", "In the vibration at 189 cm⁻¹, with the largest move of an atom taken as 0.1 Å, the first-order changes of length include 0.00 to +0.02 Å for P–N (1.55 to 1.71 Å long, and changing most at 1.67).", "For the three strongest lines, the sites with at least 15% of the kinetic energy are: N2 (55%) and N3 (19%) in the Ag line at 189 cm⁻¹; P2 (44%), P1 (27%) and N2 (19%) in the Ag line at 356 cm⁻¹; N2 (49%) and N3 (39%) in the Ag line at 419 cm⁻¹. An element's sites are numbered in the structure's order.", "A separate calculation of its harmonic spectrum, by frozen waves, found no imaginary mode at its own wavevectors.", "The remaining notes are on the crystal's structure and ground state.", "The crystal's relaxation began in space group Cc with 16 atoms in the primitive cell, and ended within 0.03 Å of the higher symmetry of space group C2/c."]}, "run_times": {"this_property": ["r²SCAN DFPT Γ-point phonons, permittivity and Born charges with their ground state (16 atoms, 50 k-points, further k-points of its own for the field's response): 37 s on 16 vCPUs (AMD EPYC).", "r²SCAN DFPT Raman tensors and χ⁽²⁾ with their ground state (16 atoms, 18 k-points, 48-point k-mesh for the density and further k-points of its own for the field's response): 71 s on 16 vCPUs (AMD EPYC).", "Together these used 29 vCPU-minutes."]}}